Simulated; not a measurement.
{"formula": "Sr2Rh2Al", "space_group": "Immm", "property": "optical response and colour of a metal", "method": {"name": "r²SCAN", "program": "dft", "known_error": "In our tests on 21 metals, its reflectance near 633 nm missed the measured one by 4 percentage points in the median, but by 19 to 28 in copper, TiN and AuAl₂, and in an earlier test by 38 in VN."}, "notes": ["The spectrum is that of independent particles, without local fields or spin–orbit coupling. The free electrons' damping isn't calculated, but taken as 0.1 eV. The transitions between bands are smeared by 0.1 eV, and their lifetimes, which would smooth peaks and dips, are left out.", "A reflectance is a flat surface's at normal incidence, and the colour is that of its mirror reflection in daylight. They and ε are means over polarisations. The film is free-standing and has that mean ε, and the sunlight is AM1.5G. The sphere is far smaller than the wavelength, and a value for a range is a mean over photon energy. The dip is the lowest clear local minimum from 390 to 750 nm, and its place is only rough.", "The lowest plasmon is taken as the first energy at which ε₁ rises through zero with an ε₂ under 2, or under 5 if that zero is sharp. The strongest peak of energy loss can lie far higher."], "structure": {"cell": {"a": 3.986, "b": 6.09, "c": 9.518}, "sites": [["Sr", "4i", 0, 0, 0.3045], ["Rh", "4g", 0, 0.242, 0], ["Al", "2b", 0, 0.5, 0.5]], "relaxed_in": "r²SCAN", "starting_structure": "a calculated one from the Alexandria database"}, "values": {"unscreened_plasma_energy_of_free_electrons_eV": 4.49, "least_unscreened_plasma_energy_over_polarisations_eV": 3.24, "polarisation_of_plasmon_and_onset": "along a", "lowest_plasmon_eV": 6.87, "interband_onset_eV": null, "reflectance_percent": {"450 nm": 43, "550 nm": 45, "633 nm": 47, "650 nm": 48}, "permittivity_at_633_nm": {"ε1": 0.23, "ε2": 12}, "dip_in_reflectance": {"wavelength_nm": 440, "reflectance_percent": 43}, "interband_ε2": {"0.5 eV": 38, "0.75 eV": 18, "1 eV": 14, "1.25 eV": 14, "1.5 eV": 11, "2 eV": 11, "3 eV": 10, "5 eV": 4.1}, "colour_CIELAB": {"L*": 73, "a*": 1, "b*": 2, "C*": 2}, "sunlight_absorbed_by_an_opaque_piece_percent": 47, "daylight_through_a_10_nm_film_percent": 38, "width_of_hyperbolic_range_eV": 0.13, "absorption_of_a_small_sphere_in_water_um2_per_um3": {"400 to 700 nm": 21, "700 to 1350 nm": 7.9}, "mean_interband_ε2_from_800_to_2500_nm": 17}, "ground_state": {"method": "r²SCAN", "program": "dft", "energy_above_hull_meV_per_atom": 59, "magnetic_order": "none"}, "notes_on_the_results": {"notes": ["The free electrons' plasma energy is 4.49 eV (5.7 along a, 4.2 along b and 3.2 along c). The plasmon is given for light polarised along a, where the crystal conducts best. With the transitions between bands, the lowest plasmon lies at 6.87 eV, where that polarisation's ε₁ rises through zero and ε₂, with the free electrons' part, is 1.7. By axis, the lowest plasmons are: 6.87 eV along a, 6.01 eV (a zero at 1.64 eV is too damped) along b and 5.47 eV (a zero at 0.95 eV is too damped) along c.", "For light polarised along a, the ε₂ of the transitions between bands is already over 1 at 0.3 eV, the lowest energy that is looked at, so no onset is given. A clear window, in which it stays under 1 just above the plasmon, is looked for only where the plasmon lies under 5 eV.", "At 633 nm, by axis, ε is −6.7 + 10i along a, 2.9 + 11i along b and 4.5 + 14i along c. Depending on the polarisation, it reflects 60% along a, 39% along b and 43% along c, a contrast of 21 points.", "The absorption of a small sphere of it in water has no strong, clear peak between 0.5 and 5 eV, but rises to 106 μm² per μm³ by 5 eV. The sphere's plasmon needs ε₁ near −3.5 and a small ε₂.", "From 1.44 eV to 1.57 eV the crystal is hyperbolic: ε₁ is negative for one polarisation and positive for another, and in both larger in size than ε₂. The loss matters least at 1.52 eV, where ε is −15 + 14i along a, −2.5 + 10i along b and 9.5 + 8.7i along c. Its lower end is set by the positive ε₁, and just beyond it ε is 7.9 + 8.0i along c. Its upper end is set by the positive ε₁, and just beyond it ε is 10 + 10i along c."]}, "run_times": {"this_property": ["r²SCAN single point with independent-particle optics (5 atoms, 576 k-points, 288-point k-mesh for the optics, 83 bands, k·p interpolation between the k-points): 1.9 min on 4 vCPUs (Intel Xeon)."]}}